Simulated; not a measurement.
{"title": "On LaF₃(0001), one La atom takes 1 dmae in exchange for the surface's halide", "sort": "ligand exchange", "process": "A model of a step in thermal atomic layer etching. Materials and reagents are varied systematically, so this pair needn't be a known or workable etch.", "surface": "LaF₃(0001). The reacting atom is one of the top La atoms, chosen for its low coordination. It starts with 9 F as neighbours, of which no F is terminal.", "notation": "Each energy is that of its equation's right side less the left, so it's negative where energy is released. What isn't in square brackets is a gas. dmae is 2-dimethylaminoethoxide.", "series": [{"series": "On fluorides and fluorinated surfaces, a metal atom takes 1 dmae in exchange for the surface's halide", "what_changes": "the surface", "here": "LaF₃(0001)"}, {"series": "On LaF₃(0001), one La atom takes 1 of an anionic ligand in exchange for the surface's halide", "what_changes": "the ligand", "here": "dmae"}, {"series": "On LaF₃(0001), one La atom takes one dmae after another", "what_changes": "their number", "here": 1}], "method": {"slab": "The slab was cut from the crystal, at r²SCAN+rVV10's lattice, as a stoichiometric and nonpolar one whose ending the learned potential PET-MAD chose. Both its sides were relaxed in r²SCAN+rVV10 before its lowest atoms were held. For this record DFT relaxed all but the 24 held atoms of the slab's 108 (La₂₇F₈₁), in a periodic cell of 12.39 by 12.39 Å at 60° (1.33 nm²) that is 30 Å high.", "dft": "Plane-wave PAW DFT in our DFT code, with a cutoff of 570 eV (around which the plane waves fade out), the Γ point alone, Gaussian smearing of 0.02 eV and a dipole correction. Each gas is one molecule in a box, at the same cutoff. Structures were converged on r²SCAN+rVV10's own forces, to 0.03 eV/Å unless a doubt says otherwise, by our optimiser, in which a learned potential only chooses the next point. Each energy is then a single point with a search for lower electronic states, magnetic ones included. The values in HSE06-D3(BJ), rev-vdW-DF2, RPBE and ωB97M-V are such single points on r²SCAN+rVV10's structures, and not those methods' own minima or saddles. RPBE has no dispersion term, so can put a state that dispersion binds, as it does a large adsorbed molecule, far too high.", "search": "Each changed surface was searched with the potential PET-MAD-S 1.6, learned from r²SCAN without spin, with D3(BJ) added, in 144 to 480 relaxations from random starts, short hot dynamics, ligands placed anew and hops of anions. Only forms in which every ligand is whole and bonded to the reacting atom, and no other metal atom has moved by over 1.6 Å, were counted. Those counts include a deeper search, from new starts and with more moves of anions, for the surface without its La atom and 3 F. The vacancy was also searched without the limit on moves, which gained 0.1 eV at most. Molecules' shapes and spins were searched with the learned potential OrbMol-v2. DFT relaxed the lowest one or few of each, and its own lowest is given. A lower form may exist.", "crystal": "The bulk crystal is LaF₃ in the space group P-3c1, relaxed in r²SCAN+rVV10, with a 4×4×3 mesh of k-points."}, "known_errors": ["This sort missed our check against the temperatures at which chlorosilanes and TiCl₄ begin to etch fluoride powders, which tests only an order. Over 17 cases, the energy of an atom's whole removal from one flat face in r²SCAN+rVV10 put 28 of 38 like pairs (74%) in the measured order, where the mark was 75% and chance gives 50%. Those cases rest on seven slabs, and no other ligand or sort of surface was tested.", "A search with twice the effort and another seed led DFT to a form of one of the changed surfaces over 0.1 eV lower in 11 of 46 repeated cases (by up to 1.33 eV). Those repeats were made without any deeper search. On halides, slabs with 1.5 to 2.1 times the atoms changed 12 cases' energies by 0.076 eV on average (2.1% of their mean size), and by at most 0.22. VASP, on the same structures and where it found the same total moments, changed 26 cases' energies by 0.035 eV on average (1.3% of their mean size), and by at most 0.18. A finer k-mesh changed 24 cases' energies by 0.007 eV on average (0.2% of their mean size), and by at most 0.08.", "With two or more ligands on the atom, one search alone can miss a far lower form. ", "Molecules and crystals passed our check of the changes between like cases, against measured or tabulated enthalpies, which include the vibrations that these energies lack. r²SCAN+rVV10's mean errors, with their shares of the enthalpies' mean size, were 0.17 eV (5%) for 19 sublimations of halides, 0.10 eV (9%) for 13 gaseous dimers and adducts, 0.31 eV (33%) for 9 gas reactions that each exchange two to four F for Cl (half of it from InF₃ alone) and 0.33 eV (35%) for 4 reactions that form gaseous acetylacetonates. In the first two groups its values mostly lie above the enthalpies. On r²SCAN+rVV10's structures the four shares were 4, 8, 50 and 52% in HSE06-D3(BJ); 11, 10, 39 and 46% in rev-vdW-DF2; 43, 42, 41 and 53% in RPBE; 4, 5, 35 and 24% in ωB97M-V.", "Energies are electronic ones, extrapolated to no smearing, with no zero-point, thermal or entropy terms and no spin–orbit coupling. They hold for this slab and coverage, and the slab's size wasn't varied for this case.", "These are differences between minima. No barrier was calculated, nor any decomposition of the ligands, and each gas is the one written molecule, though some would condense or form larger ones."], "values": [{"quantity": "energy to take up the last ligand from its acid", "definition": "[the starting surface] + Hdmae → [the surface with 1 dmae on its La atom and 1 F fewer] + HF", "eV": {"r²SCAN+rVV10": -0.23, "HSE06-D3(BJ)": -0.33, "rev-vdW-DF2": -0.17, "RPBE": 0.79, "ωB97M-V": -0.31}, "agreement": "The 4 methods with dispersion agree on the sign, and span 0.16 eV, or 70% of r²SCAN+rVV10's value. RPBE, without dispersion, has the opposite sign to r²SCAN+rVV10."}, {"quantity": "energy for the atom to leave with its ligands", "definition": "[the surface with 1 dmae on its La atom and 1 F fewer] → [the surface without its La atom and 3 F] + LaF₂(dmae)", "eV": {"r²SCAN+rVV10": 6.53, "HSE06-D3(BJ)": 6.22, "rev-vdW-DF2": 5.52, "RPBE": 2.63, "ωB97M-V": 6.82}, "agreement": "The 4 methods with dispersion agree on the sign, and span 1.30 eV, or 20% of r²SCAN+rVV10's value. RPBE, without dispersion, has the same sign as r²SCAN+rVV10."}, {"quantity": "energy for the atom to leave as its plain halide", "definition": "[the starting surface] → [the surface without its La atom and 3 F] + LaF₃", "eV": {"r²SCAN+rVV10": 6.3, "HSE06-D3(BJ)": 5.88, "rev-vdW-DF2": 5.32, "RPBE": 3.04, "ωB97M-V": 6.5}, "agreement": "The 4 methods with dispersion agree on the sign, and span 1.18 eV, or 19% of r²SCAN+rVV10's value. RPBE, without dispersion, has the same sign as r²SCAN+rVV10."}, {"quantity": "energy of the whole removal from this site", "definition": "[the starting surface] + Hdmae → [the surface without its La atom and 3 F] + LaF₂(dmae) + HF", "eV": {"r²SCAN+rVV10": 6.3, "HSE06-D3(BJ)": 5.9, "rev-vdW-DF2": 5.35, "RPBE": 3.42, "ωB97M-V": 6.51}, "agreement": "The 4 methods with dispersion agree on the sign, and span 1.16 eV, or 18% of r²SCAN+rVV10's value. RPBE, without dispersion, has the same sign as r²SCAN+rVV10."}, {"quantity": "energy of the whole removal from the bulk crystal", "definition": "[one La atom's share of the bulk crystal] + Hdmae → LaF₂(dmae) + HF", "eV": {"r²SCAN+rVV10": 4.57, "HSE06-D3(BJ)": 4.43, "rev-vdW-DF2": 3.96, "RPBE": 2.75, "ωB97M-V": 4.74}, "agreement": "The 4 methods with dispersion agree on the sign, and span 0.78 eV, or 17% of r²SCAN+rVV10's value. RPBE, without dispersion, has the same sign as r²SCAN+rVV10."}], "states": {"about": "All of these are r²SCAN+rVV10's, unless a key names another method. An atom's number is its place in the cell, and a bonded neighbour is any atom within about 1.3 times the sum of the covalent radii. A slab's gap and edges are those of the whole thin slab at its k-points, surface states and underside included, so they aren't the material's own. Where a molecule has no bound empty level, its LUMO is a state of its box. The dipole is the whole cell's, and is positive where its positive end is on top. Numbers differ from state to state. Positions are those of the reacting atom, its ligands and their bonded neighbours, or of the atoms around a vacancy, with the vacuum along +z.", "each": [{"state": "the starting surface", "formula": "La₂₇F₈₁", "bonded_neighbours_Å": {"La27": "9 F at 2.37 to 2.97"}, "bonds_that_tie_it_to_the_surface_Å": {"La27": [2.37, 2.41, 2.42, 2.43, 2.48, 2.49, 2.51, 2.59, 2.97]}, "bader_charges_e": {"La27": 2.39}, "gap_eV": {"r²SCAN+rVV10": 6.93, "HSE06-D3(BJ)": 9.03}, "band_edges_from_the_vacuum_eV": {"r²SCAN+rVV10": {"highest_filled": -8.97, "lowest_empty": -2.04}, "HSE06-D3(BJ)": {"highest_filled": -10.04, "lowest_empty": -1.01}}, "dipole_e_Å": 0.01, "positions_Å": "La27 4.07 2.27 14.47; F65 6.55 1.16 13.26; F75 4.26 2.13 12.07; F83 3.93 4.47 13.26; F84 1.91 1.52 13.26; F85 4.13 0.00 13.67; F86 2.06 3.58 15.10; F87 6.19 3.58 14.66; F98 5.65 0.96 15.67; F99 2.54 0.83 15.67"}, {"state": "the surface with 1 dmae on its La atom and 1 F fewer", "formula": "La₂₇C₄H₁₀NOF₈₀", "other_starts_relaxed_by_dft_lie_higher_by_eV": [0.03, 0.07, 0.22], "bonded_neighbours_Å": {"La27": "8 F at 2.43 to 3.07, O108 2.55, N111 2.80"}, "bonds_that_tie_it_to_the_surface_Å": {"La27": [2.43, 2.46, 2.47, 2.48, 2.5, 2.52, 2.7, 3.07]}, "ligands'_bonds_to_metal_atoms_Å": ["dmae: O108–La7 2.50, O108–La19 2.85, O108–La27 2.55, N111–La27 2.80"], "rise_from_its_starting_place_Å": 0.11, "bader_charges_e": {"La27": 2.36, "O108": -1.24, "N111": -1.06, "sum over the ligands": -0.66}, "gap_eV": {"r²SCAN+rVV10": 4.96, "HSE06-D3(BJ)": 6.41}, "band_edges_from_the_vacuum_eV": {"r²SCAN+rVV10": {"highest_filled": -6.35, "lowest_empty": -1.39}, "HSE06-D3(BJ)": {"highest_filled": -7.04, "lowest_empty": -0.63}}, "dipole_e_Å": 0.5, "positions_Å": "La7 6.14 -1.09 14.44; La19 8.31 2.30 14.50; La27 4.07 2.38 14.58; F75 4.28 2.14 12.08; F83 3.80 4.46 13.23; F84 1.87 1.48 13.29; F85 4.16 0.10 13.74; F86 1.98 3.61 15.12; F87 6.19 3.62 14.38; F97 4.22 5.27 15.60; F98 2.50 0.86 15.73; O108 6.00 1.09 15.65; C109 6.09 0.85 17.03; C110 4.83 1.30 17.75; N111 4.45 2.66 17.35; C112 3.18 3.02 18.00; C113 5.48 3.62 17.75; H114 6.23 -0.23 17.25; H115 6.98 1.34 17.46; H116 4.98 1.24 18.84; H117 4.01 0.63 17.48; H118 3.28 3.02 19.09; H119 2.41 2.30 17.71; H120 2.88 4.01 17.67; H121 5.11 4.63 17.58; H122 5.74 3.51 18.81; H123 6.39 3.49 17.15"}, {"state": "Hdmae", "formula": "C₄H₁₁NO", "bonded_neighbours_Å": {"H1": "O2 0.97"}, "bader_charges_e": {"H1": 0.57, "O2": -1.14, "N5": -1.05}}, {"state": "HF", "formula": "HF", "bonded_neighbours_Å": {"H1": "F2 0.92"}, "bader_charges_e": {"H1": 0.72, "F2": -0.72}}, {"state": "the surface without its La atom and 3 F", "formula": "La₂₆F₇₈", "other_starts_relaxed_by_dft_lie_higher_by_eV": [0.05, 0.15], "bonded_neighbours_Å": {"F82": "La15 2.37, La26 2.47, La14 2.67", "F73": "La25 2.37, La26 2.58, La24 2.66", "F81": "La5 2.45, La24 2.46, La22 2.61", "F94": "La7 2.43, La19 2.55, La25 2.61", "F84": "La19 2.33, La22 2.37", "F83": "La7 2.31, La14 2.42", "F95": "La14 2.32, La15 2.37", "La15": "8 F at 2.37 to 2.96"}, "gap_eV": {"r²SCAN+rVV10": 6.39, "HSE06-D3(BJ)": 8.53}, "dipole_e_Å": 0.2, "positions_Å": "La15 0.14 2.26 14.46; F73 4.30 2.24 11.92; F81 4.04 4.77 13.41; F82 2.01 1.29 13.35; F83 4.10 -0.75 15.29; F84 -5.83 3.83 15.07; F94 6.53 1.07 13.49; F95 1.17 0.60 15.81"}, {"state": "LaF₂(dmae)", "formula": "LaC₄H₁₀NOF₂", "bonded_neighbours_Å": {"La1": "F2 2.14, F3 2.14, O4 2.20, N7 2.64"}, "bader_charges_e": {"La1": 2.16, "F2": -0.77, "F3": -0.77, "O4": -1.23, "N7": -1.07}, "homo_lumo_gap_eV": {"r²SCAN+rVV10": 5.0, "HSE06-D3(BJ)": 5.55}, "positions_Å": "La1 6.47 10.02 9.16; F2 6.22 10.16 7.04; F3 7.38 11.71 10.11; O4 7.06 8.01 9.81; C5 8.21 7.30 9.46; C6 8.90 7.99 8.29; N7 8.97 9.44 8.51; C8 9.83 9.78 9.65; C9 9.43 10.14 7.31; H10 7.98 6.27 9.16; H11 8.90 7.22 10.32; H12 8.30 7.84 7.38; H13 9.90 7.57 8.10; H14 10.86 9.42 9.49; H15 9.44 9.33 10.56; H16 9.84 10.86 9.78; H17 10.44 9.83 7.03; H18 8.74 9.92 6.49; H19 9.42 11.21 7.49"}, {"state": "LaF₃", "formula": "LaF₃", "bonded_neighbours_Å": {"La1": "F2 2.10, F3 2.10, F4 2.10"}, "bader_charges_e": {"La1": 2.24, "F4": -0.75}}]}, "run_times": ["r²SCAN+rVV10 relaxation in our DFT code, with the learned potential PET-MAD choosing the steps, 11 runs (104 to 123 atoms): 36 to 716 s each on 16 vCPUs (AMD EPYC, Intel Xeon).", "r²SCAN+rVV10 single point in our DFT code, with a search for lower electronic states, 11 runs (104 to 123 atoms): 54 to 138 s each on 16 vCPUs (AMD EPYC, Intel Xeon).", "search for low forms with the learned potential PET-MAD and D3(BJ), 5 runs (104 to 123 atoms): 1,548 to 3,701 s each on 16 vCPUs (AMD EPYC, Intel Xeon).", "search for low forms with the learned potential PET-MAD and D3(BJ) (108 atoms): 1,878 s on 32 vCPUs (AMD EPYC).", "rev-vdW-DF2 single point in our DFT code, with a search for lower electronic states, 4 runs (104 to 123 atoms): 42 to 99 s each on 16 vCPUs (AMD EPYC, Intel Xeon).", "RPBE single point in our DFT code, with a search for lower electronic states, 4 runs (104 to 123 atoms): 34 to 92 s each on 16 vCPUs (AMD EPYC).", "HSE06-D3(BJ) single point in our DFT code, with a search for lower electronic states, 3 runs (104 to 123 atoms): 15 to 22 s each on one H100.", "ωB97M-V single point in our DFT code, with a search for lower electronic states, 3 runs (104 to 108 atoms): 33 to 36 s each on one H200.", "ωB97M-V single point in our DFT code, with a search for lower electronic states (123 atoms): 44 s on one H100.", "search for a molecule's low forms with the learned potential OrbMol-v2, 4 runs (2 to 19 atoms): 16 to 43 s each on 8 vCPUs (AMD EPYC, Intel Xeon).", "r²SCAN+rVV10 relaxation of a molecule in our DFT code, with the learned potential OrbMol-v2 choosing the steps, 4 runs (2 to 19 atoms): 12 to 53 s each on 16 vCPUs (AMD EPYC, Intel Xeon).", "r²SCAN+rVV10 single point of a molecule in our DFT code, with a search for lower electronic states, 3 runs (2 to 17 atoms): 30 to 51 s each on 8 vCPUs (AMD EPYC).", "rev-vdW-DF2 single point of a molecule in our DFT code, with a search for lower electronic states, 3 runs (2 to 17 atoms): 18 to 31 s each on 8 vCPUs (AMD EPYC).", "RPBE single point of a molecule in our DFT code, with a search for lower electronic states, 3 runs (2 to 17 atoms): 9 to 18 s each on 8 vCPUs (AMD EPYC).", "HSE06-D3(BJ) single point of a molecule in our DFT code, with a search for lower electronic states (17 atoms): 17 s on one H200.", "ωB97M-V single point of a molecule in our DFT code, with a search for lower electronic states (17 atoms): 19 s on one H200.", "HSE06-D3(BJ) single point of a molecule in our DFT code, with a search for lower electronic states, 2 runs (2 to 4 atoms): 19 to 27 s each on 8 vCPUs (AMD EPYC).", "ωB97M-V single point of a molecule in our DFT code, with a search for lower electronic states, 2 runs (2 to 4 atoms): 66 to 84 s each on 8 vCPUs (AMD EPYC).", "r²SCAN+rVV10 single point of a molecule in our DFT code, with a search for lower electronic states (19 atoms): 63 s on 16 vCPUs (Intel Xeon).", "rev-vdW-DF2 single point of a molecule in our DFT code, with a search for lower electronic states (19 atoms): 53 s on 16 vCPUs (Intel Xeon).", "RPBE single point of a molecule in our DFT code, with a search for lower electronic states (19 atoms): 36 s on 16 vCPUs (AMD EPYC).", "HSE06-D3(BJ) single point of a molecule in our DFT code, with a search for lower electronic states (19 atoms): 12 s on one H100.", "ωB97M-V single point of a molecule in our DFT code, with a search for lower electronic states (19 atoms): 19 s on one H100.", "HSE06-D3(BJ) single point in our DFT code, with a search for lower electronic states (104 atoms): 16 s on one H200.", "r²SCAN+rVV10 single point of the bulk crystal in our DFT code, with a search for lower electronic states (24 atoms): 11 s on 16 vCPUs (AMD EPYC).", "rev-vdW-DF2 single point of the bulk crystal in our DFT code, with a search for lower electronic states (24 atoms): 9 s on 16 vCPUs (AMD EPYC).", "RPBE single point of the bulk crystal in our DFT code, with a search for lower electronic states (24 atoms): 9 s on 16 vCPUs (AMD EPYC).", "HSE06-D3(BJ) single point of the bulk crystal in our DFT code, with a search for lower electronic states (24 atoms): 364 s on 16 vCPUs (AMD EPYC).", "ωB97M-V single point of the bulk crystal in our DFT code, with a search for lower electronic states (24 atoms): 36 s on one H200."]}